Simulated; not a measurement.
{"title": "On β-ZrF₄(-111), one Zr atom takes 1 NH₃", "sort": "ligand addition", "process": "A model of a step in thermal atomic layer etching. Materials and reagents are varied systematically, so this pair needn't be a known or workable etch.", "surface": "β-ZrF₄(-111). The reacting atom is one of the top Zr atoms, chosen for its low coordination. It starts with 6 F as neighbours, of which 1 F is terminal.", "notation": "Each energy is that of its equation's right side less the left, so it's negative where energy is released. What isn't in square brackets is a gas.", "series": [{"series": "On fluorides and fluorinated surfaces, a metal atom takes 1 NH₃", "what_changes": "the surface", "here": "β-ZrF₄(-111)"}, {"series": "On surfaces of ZrF₄, a metal atom takes 1 NH₃", "what_changes": "the face or the site", "here": "β-ZrF₄(-111)"}, {"series": "On β-ZrF₄(-111), one Zr atom takes 1 of a neutral base", "what_changes": "the ligand", "here": "NH₃"}, {"series": "On β-ZrF₄(-111), one Zr atom takes one NH₃ after another", "what_changes": "their number", "here": 1}], "method": {"slab": "The slab was cut from the crystal, at r²SCAN+rVV10's lattice, as a stoichiometric and nonpolar one whose ending the learned potential PET-MAD chose. Both its sides were relaxed in r²SCAN+rVV10 before its lowest atoms were held. For this record DFT relaxed all but the 40 held atoms of the slab's 135 (Zr₂₇F₁₀₈), in a periodic cell of 12.59 by 15.35 Å at 112° (1.80 nm²) that is 30 Å high.", "dft": "Plane-wave PAW DFT in our DFT code, with a cutoff of 570 eV (around which the plane waves fade out), the Γ point alone, Gaussian smearing of 0.02 eV and a dipole correction. Each gas is one molecule in a box, at the same cutoff. Structures were converged on r²SCAN+rVV10's own forces, to 0.03 eV/Å unless a doubt says otherwise, by our optimiser, in which a learned potential only chooses the next point. Each energy is then a single point with a search for lower electronic states, magnetic ones included. The values in HSE06-D3(BJ), rev-vdW-DF2, RPBE and ωB97M-V are such single points on r²SCAN+rVV10's structures, and not those methods' own minima or saddles. RPBE has no dispersion term, so can put a state that dispersion binds, as it does a large adsorbed molecule, far too high.", "search": "Each changed surface was searched with the potential PET-MAD-S 1.6, learned from r²SCAN without spin, with D3(BJ) added, in 144 to 480 relaxations from random starts, short hot dynamics, ligands placed anew and hops of anions. Only forms in which every ligand is whole and bonded to the reacting atom, and no other metal atom has moved by over 1.6 Å, were counted. Those counts include a deeper search, from new starts and with more moves of anions, for the surface without its Zr atom and 4 F. The vacancy was also searched without the limit on moves, which gained 0.1 eV at most. Molecules' shapes and spins were searched with the learned potential OrbMol-v2. DFT relaxed the lowest one or few of each, and its own lowest is given. A lower form may exist.", "crystal": "The bulk crystal is ZrF₄ in the space group C2/c, relaxed in r²SCAN+rVV10, with a 3×3×4 mesh of k-points."}, "known_errors": ["This sort of step hasn't been checked against measurements on surfaces.", "A search with twice the effort and another seed led DFT to a form of one of the changed surfaces over 0.1 eV lower in 11 of 46 repeated cases (by up to 1.33 eV). Those repeats were made without any deeper search. On halides, slabs with 1.5 to 2.1 times the atoms changed 12 cases' energies by 0.076 eV on average (2.1% of their mean size), and by at most 0.22. VASP, on the same structures and where it found the same total moments, changed 26 cases' energies by 0.035 eV on average (1.3% of their mean size), and by at most 0.18. A finer k-mesh changed 24 cases' energies by 0.007 eV on average (0.2% of their mean size), and by at most 0.08.", "With two or more ligands on the atom, one search alone can miss a far lower form. ", "Molecules and crystals passed our check of the changes between like cases, against measured or tabulated enthalpies, which include the vibrations that these energies lack. r²SCAN+rVV10's mean errors, with their shares of the enthalpies' mean size, were 0.17 eV (5%) for 19 sublimations of halides, 0.10 eV (9%) for 13 gaseous dimers and adducts, 0.31 eV (33%) for 9 gas reactions that each exchange two to four F for Cl (half of it from InF₃ alone) and 0.33 eV (35%) for 4 reactions that form gaseous acetylacetonates. In the first two groups its values mostly lie above the enthalpies. On r²SCAN+rVV10's structures the four shares were 4, 8, 50 and 52% in HSE06-D3(BJ); 11, 10, 39 and 46% in rev-vdW-DF2; 43, 42, 41 and 53% in RPBE; 4, 5, 35 and 24% in ωB97M-V.", "Energies are electronic ones, extrapolated to no smearing, with no zero-point, thermal or entropy terms and no spin–orbit coupling. They hold for this slab and coverage, and the slab's size wasn't varied for this case.", "These are differences between minima. No barrier was calculated, nor any decomposition of the ligands, and each gas is the one written molecule, though some would condense or form larger ones."], "values": [{"quantity": "energy to take up the last ligand", "definition": "[the starting surface] + NH₃ → [the surface with 1 NH₃ on its Zr atom]", "eV": {"r²SCAN+rVV10": -1.26, "HSE06-D3(BJ)": -1.17, "rev-vdW-DF2": -1.09, "RPBE": -0.6, "ωB97M-V": -1.22}, "agreement": "The 4 methods with dispersion agree on the sign, and span 0.17 eV, or 13% of r²SCAN+rVV10's value. RPBE, without dispersion, has the same sign as r²SCAN+rVV10."}, {"quantity": "energy for the atom to leave with its ligands", "definition": "[the surface with 1 NH₃ on its Zr atom] → [the surface without its Zr atom and 4 F] + ZrF₄(NH₃)", "eV": {"r²SCAN+rVV10": 2.95, "HSE06-D3(BJ)": 2.59, "rev-vdW-DF2": 2.18, "RPBE": 0.44, "ωB97M-V": 2.91}, "agreement": "The 4 methods with dispersion agree on the sign, and span 0.77 eV, or 26% of r²SCAN+rVV10's value. RPBE, without dispersion, has the same sign as r²SCAN+rVV10."}, {"quantity": "energy for the atom to leave as its plain halide", "definition": "[the starting surface] → [the surface without its Zr atom and 4 F] + ZrF₄", "eV": {"r²SCAN+rVV10": 2.75, "HSE06-D3(BJ)": 2.41, "rev-vdW-DF2": 2.02, "RPBE": 0.52, "ωB97M-V": 2.74}, "agreement": "The 4 methods with dispersion agree on the sign, and span 0.73 eV, or 27% of r²SCAN+rVV10's value. RPBE, without dispersion, has the same sign as r²SCAN+rVV10."}, {"quantity": "energy of the whole removal from this site", "definition": "[the starting surface] + NH₃ → [the surface without its Zr atom and 4 F] + ZrF₄(NH₃)", "eV": {"r²SCAN+rVV10": 1.69, "HSE06-D3(BJ)": 1.42, "rev-vdW-DF2": 1.09, "RPBE": -0.16, "ωB97M-V": 1.69}, "agreement": "The 4 methods with dispersion agree on the sign, and span 0.60 eV, or 36% of r²SCAN+rVV10's value. RPBE, without dispersion, has the opposite sign to r²SCAN+rVV10."}, {"quantity": "energy of the whole removal from the bulk crystal", "definition": "[one Zr atom's share of the bulk crystal] + NH₃ → ZrF₄(NH₃)", "eV": {"r²SCAN+rVV10": 1.53, "HSE06-D3(BJ)": 1.29, "rev-vdW-DF2": 0.96, "RPBE": -0.31, "ωB97M-V": 1.57}, "agreement": "The 4 methods with dispersion agree on the sign, and span 0.61 eV, or 40% of r²SCAN+rVV10's value. RPBE, without dispersion, has the opposite sign to r²SCAN+rVV10."}], "notes": ["In the search for the surface with 1 NH₃ on its Zr atom, the learned potential met a form 0.14 eV below its own lowest, in which a ligand was no longer bonded to the reacting atom, and which DFT didn't calculate. That form was passed over, so the state may be metastable."], "states": {"about": "All of these are r²SCAN+rVV10's, unless a key names another method. An atom's number is its place in the cell, and a bonded neighbour is any atom within about 1.3 times the sum of the covalent radii. A slab's gap and edges are those of the whole thin slab at its k-points, surface states and underside included, so they aren't the material's own. Where a molecule has no bound empty level, its LUMO is a state of its box. The dipole is the whole cell's, and is positive where its positive end is on top. Numbers differ from state to state. Positions are those of the reacting atom, its ligands and their bonded neighbours, or of the atoms around a vacancy, with the vacuum along +z.", "each": [{"state": "the starting surface", "formula": "Zr₂₇F₁₀₈", "bonded_neighbours_Å": {"Zr17": "F112 1.88, F49 1.99, F70 2.06, F61 2.09, F73 2.10, F77 2.11"}, "bonds_that_tie_it_to_the_surface_Å": {"Zr17": [1.99, 2.06, 2.09, 2.1, 2.11]}, "bader_charges_e": {"Zr17": 2.89}, "gap_eV": {"r²SCAN+rVV10": 5.53, "HSE06-D3(BJ)": 7.02}, "band_edges_from_the_vacuum_eV": {"r²SCAN+rVV10": {"highest_filled": -10.1, "lowest_empty": -4.57}, "HSE06-D3(BJ)": {"highest_filled": -11.23, "lowest_empty": -4.21}}, "dipole_e_Å": 0.5, "positions_Å": "Zr17 1.14 2.70 14.74; F49 -0.49 1.56 14.67; F61 -0.09 4.36 14.44; F70 2.49 1.14 14.52; F73 2.74 4.02 14.41; F77 0.91 2.79 12.64; F112 1.22 2.90 16.60"}, {"state": "the surface with 1 NH₃ on its Zr atom", "formula": "Zr₂₇NH₃F₁₀₈", "other_starts_relaxed_by_dft_lie_higher_by_eV": [0.14, 0.19, 0.45], "bonded_neighbours_Å": {"Zr17": "F112 1.90, F49 2.07, F70 2.12, F77 2.13, F73 2.15, F61 2.15, N136 2.34"}, "bonds_that_tie_it_to_the_surface_Å": {"Zr17": [2.07, 2.12, 2.13, 2.15, 2.15]}, "ligands'_bonds_to_metal_atoms_Å": ["NH₃: N136–Zr17 2.34"], "rise_from_its_starting_place_Å": 0.11, "bader_charges_e": {"Zr17": 2.86, "N136": -1.13, "sum over the ligands": 0.15}, "gap_eV": {"r²SCAN+rVV10": 5.53, "HSE06-D3(BJ)": 6.84}, "band_edges_from_the_vacuum_eV": {"r²SCAN+rVV10": {"highest_filled": -9.52, "lowest_empty": -3.99}, "HSE06-D3(BJ)": {"highest_filled": -10.45, "lowest_empty": -3.62}}, "dipole_e_Å": 1.08, "positions_Å": "Zr17 1.10 2.65 14.85; F49 -0.69 1.64 14.64; F61 -0.16 4.33 14.38; F70 2.59 1.20 14.47; F73 2.74 3.95 14.37; F77 0.86 2.70 12.74; F112 1.15 3.58 16.50; N136 0.99 0.95 16.46; H137 0.16 1.07 17.04; H138 1.79 0.92 17.08; H139 0.92 0.06 15.98"}, {"state": "NH₃", "formula": "NH₃", "bader_charges_e": {"N1": -1.05}}, {"state": "the surface without its Zr atom and 4 F", "formula": "Zr₂₆F₁₀₄", "other_starts_relaxed_by_dft_lie_higher_by_eV": [0.15, 0.15, 0.18, 0.33], "bonded_neighbours_Å": {"F58": "Zr11 1.89", "F73": "Zr9 2.07, Zr12 2.27", "F67": "Zr14 1.88", "F107": "Zr10 1.88", "Zr11": "F58 1.89, F71 2.02, F105 2.02, F70 2.05, F44 2.08, F59 2.09", "Zr10": "F107 1.88, F55 2.07, F75 2.08, F56 2.09, F57 2.11, F52 2.13, F110 2.28", "Zr5": "F113 1.87, F95 1.99, F102 2.05, F40 2.07, F38 2.07, F94 2.14", "Zr12": "8 F at 2.07 to 2.27"}, "gap_eV": {"r²SCAN+rVV10": 5.57, "HSE06-D3(BJ)": 7.06}, "dipole_e_Å": 0.59, "positions_Å": "Zr5 -2.68 0.66 13.76; Zr10 4.08 5.87 13.94; Zr11 -1.80 5.21 13.11; Zr12 3.36 3.15 10.77; F58 -1.34 3.99 14.48; F67 3.82 1.12 14.95; F73 1.38 3.25 11.87; F107 3.25 5.22 15.50"}, {"state": "ZrF₄(NH₃)", "formula": "ZrNH₃F₄", "bonded_neighbours_Å": {"Zr1": "F3 1.91, F5 1.92, F4 1.92, F2 1.92, N6 2.46"}, "bader_charges_e": {"Zr1": 2.76, "F2": -0.71, "F3": -0.71, "F4": -0.71, "F5": -0.71, "N6": -1.13}, "homo_lumo_gap_eV": {"r²SCAN+rVV10": 7.52, "HSE06-D3(BJ)": 8.75}, "positions_Å": "Zr1 7.90 7.49 7.75; F2 9.20 6.27 7.05; F3 6.46 6.28 8.14; F4 8.23 8.21 9.50; F5 7.04 8.66 6.49; N6 9.74 9.04 7.25; H7 9.46 9.73 6.57; H8 10.54 8.55 6.88; H9 10.04 9.54 8.08"}, {"state": "ZrF₄", "formula": "ZrF₄", "bonded_neighbours_Å": {"Zr1": "F5 1.90, F3 1.90, F2 1.90, F4 1.90"}, "bader_charges_e": {"Zr1": 2.75, "F5": -0.69}}]}, "run_times": ["r²SCAN+rVV10 relaxation in our DFT code, with the learned potential PET-MAD choosing the steps, 15 runs (130 to 139 atoms): 48 to 155 s each on 16 vCPUs (AMD EPYC, Intel Xeon).", "r²SCAN+rVV10 single point in our DFT code, with a search for lower electronic states, 15 runs (130 to 139 atoms): 89 to 287 s each on 16 vCPUs (AMD EPYC, Intel Xeon).", "search for low forms with the learned potential PET-MAD and D3(BJ), 5 runs (130 to 139 atoms): 2,089 to 2,965 s each on 16 vCPUs (AMD EPYC, Intel Xeon).", "search for low forms with the learned potential PET-MAD and D3(BJ) (135 atoms): 2,997 s on 32 vCPUs (AMD EPYC).", "rev-vdW-DF2 single point in our DFT code, with a search for lower electronic states, 4 runs (130 to 139 atoms): 48 to 116 s each on 16 vCPUs (AMD EPYC, Intel Xeon).", "RPBE single point in our DFT code, with a search for lower electronic states, 4 runs (130 to 139 atoms): 39 to 57 s each on 16 vCPUs (AMD EPYC).", "HSE06-D3(BJ) single point in our DFT code, with a search for lower electronic states, 3 runs (130 to 135 atoms): 20 to 23 s each on one H200.", "ωB97M-V single point in our DFT code, with a search for lower electronic states, 2 runs (135 to 139 atoms): 58 to 68 s each on one H100.", "HSE06-D3(BJ) single point in our DFT code, with a search for lower electronic states (139 atoms): 22 s on one H100.", "search for a molecule's low forms with the learned potential OrbMol-v2, 3 runs (5 to 9 atoms): 13 to 17 s each on 8 vCPUs (AMD EPYC, Intel Xeon).", "r²SCAN+rVV10 relaxation of a molecule in our DFT code, with the learned potential OrbMol-v2 choosing the steps, 3 runs (4 to 9 atoms): 15 to 38 s each on 16 vCPUs (AMD EPYC, Intel Xeon).", "r²SCAN+rVV10 single point of a molecule in our DFT code, with a search for lower electronic states, 3 runs (4 to 9 atoms): 36 to 86 s each on 8 vCPUs (AMD EPYC, Intel Xeon).", "rev-vdW-DF2 single point of a molecule in our DFT code, with a search for lower electronic states, 3 runs (4 to 9 atoms): 20 to 56 s each on 8 vCPUs (AMD EPYC, Intel Xeon).", "RPBE single point of a molecule in our DFT code, with a search for lower electronic states, 3 runs (4 to 9 atoms): 12 to 32 s each on 8 vCPUs (AMD EPYC, Intel Xeon).", "HSE06-D3(BJ) single point of a molecule in our DFT code, with a search for lower electronic states (4 atoms): 23 s on 8 vCPUs (AMD EPYC).", "ωB97M-V single point of a molecule in our DFT code, with a search for lower electronic states (4 atoms): 68 s on 8 vCPUs (AMD EPYC).", "ωB97M-V single point in our DFT code, with a search for lower electronic states, 2 runs (130 atoms): 57 to 63 s each on one H200.", "HSE06-D3(BJ) single point of a molecule in our DFT code, with a search for lower electronic states (9 atoms): 56 s on 16 vCPUs (AMD EPYC 9755).", "ωB97M-V single point of a molecule in our DFT code, with a search for lower electronic states (9 atoms): 110 s on 16 vCPUs (Intel Xeon).", "HSE06-D3(BJ) single point of a molecule in our DFT code, with a search for lower electronic states (5 atoms): 12 s on one H200.", "ωB97M-V single point of a molecule in our DFT code, with a search for lower electronic states (5 atoms): 14 s on one H200.", "r²SCAN+rVV10 single point of the bulk crystal in our DFT code, with a search for lower electronic states (30 atoms): 18 s on 16 vCPUs (AMD EPYC).", "rev-vdW-DF2 single point of the bulk crystal in our DFT code, with a search for lower electronic states (30 atoms): 11 s on 16 vCPUs (AMD EPYC).", "RPBE single point of the bulk crystal in our DFT code, with a search for lower electronic states (30 atoms): 10 s on 16 vCPUs (AMD EPYC).", "HSE06-D3(BJ) single point of the bulk crystal in our DFT code, with a search for lower electronic states (30 atoms): 23 s on one H200.", "ωB97M-V single point of the bulk crystal in our DFT code, with a search for lower electronic states (30 atoms): 36 s on one H200."]}